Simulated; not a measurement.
{"formula": "K3Tl2US6", "space_group": "P-1", "property": "orbital make-up of the electronic states", "method": {"name": "r²SCAN+rVV10, with Löwdin's projections of the states", "program": "our DFT code", "known_error": "In our tests on 61 crystals, our DFT code and VASP agreed within 0.05 eV on a centre and 1 point on a share nine times in ten, but another choice of orbitals often changes a share by 10 to 60% of itself, and typically moves a centre by 0.1 eV, or by 0.3 for an early metal's d and 0.7 for a metal's p."}, "notes": ["Our DFT code projects the states on free atoms' orbitals, made orthogonal by Löwdin's method, and our own script averages over energy, so counts and shares are approximate.", "A shell's centre is the mean energy of the middle 80% of its filled states, over all its element's atoms, and its marks are the means around their 10% and 90% points. Its count includes its share of the bonds, so a formally empty shell has one too.", "Energies are from the valence-band top, and states are counted down to −12 eV, or −17 for K 3p, Tl 6s, Tl 6p, U 6d and S 3p. A shell may have gaps between its marks, so its centre is a mean and needn't be a level. Weight in a distant band can pull a mark far out, and the centre too.", "In reality the 5f states of U are much changed by spin–orbit coupling and by correlation, which are left out, so their figures are only a rough guide.", "The shares of the highest filled and the lowest empty state are means over any states that are degenerate with them. Those within 0.3 eV can differ, since a flatter band nearby can outweigh that state.", "The rest of the states lies in shells that aren't named, such as most elements' outer s, or in no orbital, as between the atoms. Most metals' empty p shells aren't projected on, so their neighbours' counts and shares take in part of that weight.", "The d shell of U is wide enough to take in part of the neighbours' states, so its weight in the filled states can be too high.", "These states are calculated without spin–orbit coupling, which would split Tl 6p.", "The remaining notes are on the crystal's structure and ground state.", "A partly filled 5f shell has several states in r²SCAN, and a calculation can end in one that is up to 0.1 eV per atom above the lowest, with another gap and another ranking of the magnetic orders. An order of the 5f electrons can distort a crystal far more here than it really does: in our tests it strained a cubic one by 3.5%.", "The ground state's moments on uranium are the spins alone, without the orbital moments that spin–orbit coupling brings. The real moments on uranium, and their order, may be quite different, or they may vanish.", "r²SCAN puts the filled 5f levels of uranium too high and the empty ones too low, so the real gap may be much wider than r²SCAN's.", "r²SCAN+rVV10 can choose the wrong magnetic order, or give one to a crystal that really has none."], "caution": "The crystal's structure or ground state is in some doubt; see the notes after the results.", "values": {"filled_shells": {"K 3p": {"electrons_per_atom": 6.0, "centre_eV": -13.53, "lower_mark_eV": -13.7, "upper_mark_eV": -13.2}, "Tl 6s": {"electrons_per_atom": 1.6, "centre_eV": -4.35, "lower_mark_eV": -6.7, "upper_mark_eV": -0.4}, "Tl 6p": {"electrons_per_atom": 1.1, "centre_eV": null, "lower_mark_eV": null, "upper_mark_eV": -1.7}, "U 6d": {"electrons_per_atom": 2.8, "centre_eV": null, "lower_mark_eV": null, "upper_mark_eV": -1.3}, "U 5f": {"electrons_per_atom": 2.7, "centre_eV": -1.38, "lower_mark_eV": -2.5, "upper_mark_eV": -0.1}, "S 3p": {"electrons_per_atom": 4.6, "centre_eV": -2.06, "lower_mark_eV": -3.7, "upper_mark_eV": -1.0}}, "shares_within_0.3_eV_of_the_valence_band_top_percent": {"U 5f": 45, "S 3p": 24, "Tl 6s": 22, "U 6d": 5, "the rest": 4}, "shares_within_0.3_eV_of_the_conduction_band_bottom_percent": {"U 5f": 41, "S 3p": 29, "Tl 6s": 21, "U 6d": 4, "Tl 6p": 1, "the rest": 3}, "shares_of_the_highest_filled_state_percent": {"U 5f": 41, "S 3p": 27, "Tl 6s": 23, "U 6d": 4, "the rest": 4}, "shares_of_the_lowest_empty_state_percent": {"S 3p": 33, "Tl 6s": 31, "U 5f": 21, "U 6d": 7, "Tl 6p": 1, "the rest": 6}}, "structure": {"cell": {"a": 7.243, "b": 7.46, "c": 12.74, "alpha": 73.49, "beta": 89.88, "gamma": 81.18}, "sites": [["K", "1a", 0, 0, 0], ["K", "1f", 0.5, 0, 0.5], ["K", "2i", 0.0119, 0.9926, 0.6546], ["K", "2i", 0.4706, 0.9873, 0.8355], ["Tl", "2i", 0.2438, 0.4969, 0.9219], ["Tl", "2i", 0.2519, 0.4928, 0.5858], ["U", "2i", 0.255, 0.5106, 0.2583], ["S", "2i", 0.0773, 0.2853, 0.7739], ["S", "2i", 0.1341, 0.3014, 0.4432], ["S", "2i", 0.1572, 0.2896, 0.1588], ["S", "2i", 0.3601, 0.7192, 0.0804], ["S", "2i", 0.3719, 0.7166, 0.3729], ["S", "2i", 0.411, 0.6964, 0.7036]], "relaxed_in": "r²SCAN+rVV10", "starting_structure": "a calculated one from the Alexandria database"}, "ground_state": {"method": "r²SCAN+rVV10", "program": "our DFT code", "energy_above_hull_meV_per_atom": 50, "magnetic_order": "antiferromagnetic", "kind_of_order_is_decided_in_this_method": false}, "notes_on_the_results": {"notes": ["Part of Tl 6p lies far down, among the s bands, which pull its lower mark down to −12.2 eV, and can pull its centre too, which comes out at −4.68 eV, so neither is given as a value.", "Part of U 6d lies far down, among the s bands, which pull its lower mark down to −12.3 eV, and can pull its centre too, which comes out at −4.66 eV, so neither is given as a value.", "The highest energy at which K 3p holds most of the states is −13.35 eV, and the next band begins 0.50 eV above that.", "The remaining notes are on the crystal's structure and ground state.", "The crystal's relaxation began in space group C2/m with 12 atoms in the primitive cell, and didn't keep that symmetry.", "Against the structure on which the magnetic orders were first compared, the lowest one's relaxation shifts atoms by up to 0.26 Å.", "The ground state's band edges weren't searched for again with spin–orbit coupling, so its gap with that may be too wide."]}, "run_times": {"this_property": ["Our DFT code, r²SCAN+rVV10 single point with density of states (48 atoms, 36 k-points, 160-point k-mesh for the density of states, spin-polarised): 29 min on 16 vCPUs (Intel Xeon)."]}}